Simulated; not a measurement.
{"formula": "NaCa4(BO3)3", "space_group": "Ama2", "property": "Seebeck coefficient against doping and temperature", "of": {"carriers": "holes"}, "method": {"name": "Boltzmann equation at a constant relaxation time, on r²SCAN's bands with spin–orbit coupling", "program": "The DFT code and BoltzTraP2 26.3.1", "known_error": "In our only tests with gaps over 1 eV in r²SCAN, on three oxides and TiCoSb, whose gaps reach 2.2 eV, it fell short of all 14 measured coefficients, typically by a third. Our checks add no k-points between the lines that a note describes, so a value can occasionally be off by several times what they show, above all where many bands cross near an edge, as in a supercell."}, "notes": ["Each mass is that of one parabolic band with as many holes and the same conductivity or Seebeck coefficient.", "The values without an axis are for grains of all orientations side by side.", "While one sign of carrier conducts, the coefficient depends on how the relaxation time changes with energy, and not on its length. The second set of values has scattering in proportion to the density of states, which in doped crystals missed measurements by more, nearly always falling short, and sometimes had the wrong sign.", "The highest power factor is sought among the dopings of 10¹⁷ to 10²¹ per cm³ that give the coefficient the carriers' own sign, and leave the Fermi level within 0.5 eV of the gap.", "Doping only moves the Fermi level in the static crystal's bands, which is crude at 10²¹ per cm³. Phonon drag and polarons are left out, and whether the crystal can be so doped or so heated isn't calculated.", "The remaining notes are on the crystal's structure and ground state.", "The gap in r²SCAN is typically 20 to 30% too narrow, by our tests."], "caution": "Some of these results are doubtful; see the notes after them.", "values": {"net_doping_per_cm3": [1e+18, 1e+19, 1e+20, 1e+21], "seebeck_coefficient_microvolt_per_K": {"300 K": [736, 538, 340, 142], "600 K": [771, 572, 373, 169], "900 K": [785, 587, 388, 184]}, "seebeck_coefficient_with_scattering_by_density_of_states_microvolt_per_K": {"300 K": [694, 496, 300, 122], "600 K": [757, 558, 360, 160], "900 K": [778, 579, 380, 178]}, "seebeck_coefficient_by_axis_microvolt_per_K": {"a": {"300 K": [746, 548, 350, 148], "600 K": [771, 572, 373, 167], "900 K": [780, 582, 383, 177]}, "b": {"300 K": [713, 514, 317, 140], "600 K": [812, 614, 416, 224], "900 K": [832, 633, 435, 235]}, "c": {"300 K": [680, 481, 283, null], "600 K": [739, 540, 342, null], "900 K": [null, null, null, null]}}, "conductivity_over_relaxation_time_1e18_per_ohm_m_s": {"300 K": [0.0033, 0.033, 0.32, 2.8], "600 K": [0.0019, 0.019, 0.19, 1.7], "900 K": [0.0013, 0.013, 0.13, 1.2]}, "conductivity_over_relaxation_time_by_axis_1e18_per_ohm_m_s": {"a": {"300 K": [0.0081, 0.081, 0.8, 7.2], "600 K": [0.0049, 0.049, 0.49, 4.3], "900 K": [0.0034, 0.034, 0.33, 3.0]}, "b": {"300 K": [0.00059, 0.0059, 0.057, 0.41], "600 K": [0.00039, 0.0039, 0.038, 0.36], "900 K": [0.00033, 0.0033, 0.033, 0.32]}, "c": {"300 K": [0.0012, 0.012, 0.11, 0.71], "600 K": [0.00048, 0.0048, 0.047, null], "900 K": [null, null, null, null]}}, "fermi_level_below_the_valence_band_top_eV": {"300 K": [-0.17, -0.11, -0.05, 0.02], "600 K": [-0.39, -0.27, -0.15, -0.02], "900 K": [-0.62, -0.44, -0.26, -0.07]}, "conductivity_mass_in_electron_masses": {"300 K": [8.5, 8.6, 8.7, 10], "600 K": [15, 15, 15, 17], "900 K": [21, 21, 21, 24]}, "seebeck_mass_in_electron_masses": {"300 K": [6.6, 6.6, 6.5, 5.6], "600 K": [4.3, 4.3, 4.2, 3.7], "900 K": [3.2, 3.2, 3.2, 2.8]}, "highest_power_factor_over_relaxation_time_1e10_W_per_m_K2_s": {"300 K": 6.2, "600 K": 5.0, "900 K": 4.1}, "doping_at_that_power_factor_per_cm3": {"300 K": 6e+20, "600 K": 7e+20, "900 K": 8e+20}, "seebeck_coefficient_at_that_power_factor_microvolt_per_K": {"300 K": 192, "600 K": 201, "900 K": 202}, "gap_of_these_bands_eV": 4.86}, "structure": {"cell": {"a": 10.655, "b": 11.205, "c": 6.469}, "sites": [["Na", "4b", 0.25, 0.0727, 0.0051], ["Ca", "4a", 0, 0, 0.4318], ["Ca", "4b", 0.25, 0.3497, 0.205], ["Ca", "8c", 0.0282, 0.2861, 0.5719], ["B", "4a", 0, 0, 0.8558], ["B", "4b", 0.25, 0.1217, 0.4189], ["B", "4b", 0.25, 0.3286, 0.7792], ["O", "4a", 0, 0, 0.0672], ["O", "4b", 0.25, 0.0458, 0.5828], ["O", "4b", 0.25, 0.3602, 0.5744], ["O", "8c", 0.0284, 0.3964, 0.2506], ["O", "8c", 0.1389, 0.161, 0.3255], ["O", "8c", 0.1386, 0.3107, 0.885]], "relaxed_in": "r²SCAN", "starting_structure": "a measured one from the Crystallography Open Database"}, "ground_state": {"method": "r²SCAN", "program": "dft", "energy_above_hull_meV_per_atom": 3, "magnetic_order": "none"}, "notes_on_the_results": {"notes": ["The holes are so heavy that they may hop rather than move in bands, which the calculation assumes.", "The bands have a gap of 4.86 eV, against a gap of 4.86 eV without spin–orbit coupling.", "Within 0.3 eV of their top, the valence bands have maxima at the zone-boundary point k = (0, 1, 0) (one valley) and at the zone-boundary point k = (0.5, 0, 0) (one valley, in one spin–orbit branch, 0.11 eV lower). Here k is in the reciprocal axes of the conventional cell. Valleys with a barrier of under 15 meV between them count as one. Where the coupling parts the spins, a valley that is named for a point may lie beside it. Where two bands cross, the interpolation can make the crossing look like a valley.", "The sums count the calculated bands' states within 1.2 eV of the band edges, with BoltzTraP2's limit on the Fermi function's argument (fd._FD_XMAX) set to 60. For the second set, our script finds the mean squared velocity at each energy in bins of 0.005 meV, on up to eight randomly shifted k-meshes.", "BoltzTraP2 interpolated the bands from 248 k-points that symmetry leaves distinct, and misses further points near the edges by about 1 meV. The crystal's lattice planes lie up to 10.7 Å apart, so each k-point near a band edge was put on a line of 12 across the zone, at right angles to those planes. As a check, the sums were repeated with lines of half as many, and with a Fourier series that is smoother from one line to the next, each time with other random shifts. That changes the given tables of Seebeck coefficients and conductivities by 4% or less, with a coefficient's size taken as at least 86 μV/K and at most 500. Any that it changes by over 5%, or doesn't give, is null, as is an axis's coefficient wherever its conductivity is. So is any mass or power factor that rests on one, or itself changes by over 10%, or whose best doping isn't settled."]}, "run_times": {"this_property": ["r²SCAN+SOC single point with band energies, 3 runs (34 atoms, 24 k-points): from 71 s (bands at 26 k-points) to 2.1 min (bands at 72 k-points) on 16 vCPUs (Intel Xeon), summing to 4.5 min.", "r²SCAN+SOC single point with band energies (34 atoms, 24 k-points, bands at 165 k-points): 8.6 min on 16 vCPUs (Intel Xeon).", "BoltzTraP2, band interpolation and Boltzmann transport, 3 runs (34 atoms, 34 bands): from 44 s (248 irreducible k-points) to 50 s (159 irreducible k-points) on 4 vCPUs (AMD EPYC), summing to 2.4 min.", "BoltzTraP2, band interpolation and search for valleys (34 atoms, 34 bands, 89 irreducible k-points): 2 s on 4 vCPUs (AMD EPYC).", "Together these used 3.6 vCPU-hours."]}}